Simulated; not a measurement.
{"formula": "RbZn2SbH2", "space_group": "Cmcm", "property": "relaxed structure and formation energy", "method": {"name": "r²SCAN", "program": "dft", "known_error": "On compounds other than oxides and halides in our tests, it missed measured formation enthalpies by 0.06 eV per atom and volumes by 1.6% on average. Its competing phases and elements may have used any of our builds. Put on one zero, their energies agreed within 0.13 meV per atom in nine of ten, but about one magnetic run in fifty ended in another state."}, "notes": ["A learned potential took the relaxation's first steps, and DFT finished it. No distortion of lower symmetry was looked for, except any that an order of spins or orbitals brings, so the crystal may be unstable against one.", "The values with spin–orbit coupling rest on a further run, with no atom moved. All the others leave it out.", "The hull is built from a list of measured and predicted phases of these elements, in the same method. Most of those were relaxed by a learned potential and then loosely by DFT, which in a few left the potential's cell as it was.", "The formation energy leaves out zero-point energy, which matters with so much hydrogen.", "The formation energy is relative to bcc Rb, hcp Zn, rhombohedral Sb and H₂ molecules.", "Our list of phases has no other structure of this formula, so none was compared.", "The gap in r²SCAN is typically 20 to 30% too narrow, by our tests."], "values": {"formation_energy_eV_per_atom": -0.222, "energy_above_hull_meV_per_atom": 34, "cohesive_energy_eV_per_atom": 2.04, "band_gap_eV": 1.65, "gap_is_direct": false, "least_direct_gap_eV": 1.91, "density_g_per_cm3": 4.08, "volume_Å3_per_atom": 23.04, "magnetic_order": "none", "formation_energy_with_spin_orbit_eV_per_atom": -0.221, "band_gap_with_spin_orbit_eV": 1.57, "least_direct_gap_with_spin_orbit_eV": 1.85, "dimensions_of_bonding": 3, "is_polar": false, "nearest_neighbours_Å": {"Zn–H": 1.75, "Zn–Sb": 2.71, "Rb–H": 3.29}, "neighbours": {"Rb": "6 H (2 at 3.29 and 4 at 3.41 Å), 4 Zn at 3.67 Å and 4 Sb (2 at 3.68 and 2 at 3.95 Å)", "Zn": "2 H at 1.75 Å (107° apart), 3 Zn (2 at 2.54 and 1 at 2.73 Å), 2 Sb at 2.71 Å and 2 Rb at 3.67 Å", "Sb": "4 Zn at 2.71 Å and 4 Rb (2 at 3.68 and 2 at 3.95 Å)", "H": "2 Zn at 1.75 Å (93° apart) and 3 Rb (1 at 3.29 and 2 at 3.41 Å) [distorted HZn₂Rb₃ square pyramid]"}, "lowest_mixture_of_other_formulas": [{"formula": "RbZnSb", "space_group": "P6_3/mmc", "share_of_atoms": 0.5, "formation_energy_eV_per_atom": -0.511, "structure_is_by_analogy": true}, {"formula": "H2", "share_of_atoms": 0.333}, {"formula": "Zn", "share_of_atoms": 0.167}], "energy_above_that_mixture_meV_per_atom": 34}, "structure": {"cell": {"a": 7.865, "b": 13.869, "c": 5.07}, "sites": [["Rb", "4c", 0, 0.166, 0.25], ["Zn", "8e", 0.3265, 0, 0], ["Sb", "4c", 0, 0.6416, 0.25], ["H", "8g", 0.1943, 0.9557, 0.25]], "relaxed_in": "r²SCAN", "before_relaxation": {"source": "a calculated one from the Alexandria database", "space_group": "Cmcm", "cell": {"a": 7.889, "b": 13.977, "c": 5.136}, "sites": [["Rb", "4c", 0, 0.1693, 0.25], ["Zn", "8e", 0.3259, 0, 0], ["Sb", "4c", 0, 0.6423, 0.25], ["H", "8g", 0.1934, 0.955, 0.25]]}}, "notes_on_the_results": {"notes": ["No moments survive from a start with parallel spins.", "The band gap is indirect, from Γ to a point near k = (0.51, 0, 0). The least direct gap lies at a point near k = (0.48, 0, 0). Here k is in the reciprocal axes of the conventional cell."]}, "run_times": {"relaxation_and_ground_state": ["The learned potential PET-MAD, first guess at the structure, which DFT may not use (12 atoms): 19 s on 4 vCPUs (Intel Xeon).", "r²SCAN single point, 3 runs (12 atoms): from 10 s (24 k-points) to 29 s (144 k-points) on 4 vCPUs (Intel Xeon), summing to 67 s.", "r²SCAN relaxation (12 atoms, 45 k-points, 5 steps): 19 s on 4 vCPUs (Intel Xeon).", "r²SCAN single point with band energies, 2 runs (12 atoms, 45 k-points): 11 s (bands at 12 k-points) and 26 s (bands at 45 k-points) on 4 vCPUs (Intel Xeon).", "r²SCAN+SOC single point with band energies (12 atoms, 24 k-points, bands at 12 k-points): 3 s on 16 vCPUs (AMD EPYC).", "Together these used 10 vCPU-minutes."]}}